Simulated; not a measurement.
{"formula": "CaHfPd2", "space_group": "P4/mmm", "property": "plasma frequency and Fermi velocity", "method": {"name": "r²SCAN", "program": "The DFT code and BoltzTraP2 26.3.1", "known_error": "In our tests on 28 metals, its plasma frequencies missed the measured ones by 13% in the median and were mostly too high, most of all in the magnets Fe and FeSn, at 1.7 and 2.6 times the measured."}, "notes": ["BoltzTraP2 interpolated the bands from 234 irreducible k-points. The sums over the Fermi surface are at 300 K, without spin–orbit coupling. The plasma frequency is Drude's, unscreened. All electrons are taken to have one mean free path λ, which isn't calculated. Correlations that make electrons heavier are left out."], "structure": {"cell": {"a": 3.358, "c": 7.178}, "sites": [["Ca", "1a", 0, 0, 0], ["Hf", "1b", 0, 0, 0.5], ["Pd", "2h", 0.5, 0.5, 0.2966]], "relaxed_in": "r²SCAN", "starting_structure": "a calculated one from the Open Quantum Materials Database"}, "values": {"plasma_frequency_eV": 4.9, "rms_fermi_velocity_1e5_m_per_s": 5.76, "resistivity_times_mean_free_path_1e-16_ohm_m2": 12.6, "lowest_plasma_frequency_eV": 4.4, "highest_plasma_frequency_eV": 5.13, "resistivity_times_mean_free_path_along_best_axis_1e-16_ohm_m2": 12.1, "resistivity_times_mean_free_path_along_worst_axis_1e-16_ohm_m2": 13.9}, "ground_state": {"method": "r²SCAN", "program": "dft", "energy_above_hull_meV_per_atom": 0, "magnetic_order": "none"}, "notes_on_the_results": {"notes": ["The plasma frequency is 5.13 eV in the ab plane and 4.40 along c, with a root mean square of 4.90. On their own k-mesh, these sums have 0.56 states per eV and atom at the Fermi level.", "The resistivity times λ is 12.1 × 10⁻¹⁶ Ω m² in the ab plane and 13.9 along c, with a harmonic mean of 12.6."]}, "run_times": {"this_property": ["r²SCAN single point with band energies, 3 runs (4 atoms, 576 k-points): from 12 s (bands at 105 k-points) to 16 s (bands at 234 k-points) on 4 vCPUs (AMD EPYC), summing to 43 s.", "BoltzTraP2, band interpolation and Boltzmann transport, 2 runs (4 atoms, 4 bands): 8 s (105 irreducible k-points) and 8 s (234 irreducible k-points) on 4 vCPUs (AMD EPYC).", "Together these used 3.9 vCPU-minutes."]}}